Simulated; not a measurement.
{"formula": "Eu3CmV4O16", "space_group": "C222", "property": "band gap", "method": {"name": "HSE06, without phonons or spin–orbit coupling", "program": "dft", "known_error": "We have no test on such magnets, and in our tests on four magnetic dioxides of actinides HSE06 missed the measured gap by 0.3 eV on average."}, "notes": ["Whether the gap is direct is left open, since the calculated cell is nearly 2 copies of a smaller one, whose bands it folds together.", "HSE06 with spin–orbit coupling isn't set up here for magnets.", "Spin–orbit coupling, which is left out, splits a partly filled f shell, and may change this gap markedly.", "The remaining notes are on the crystal's structure and ground state.", "Nearly all the compounds of Cm from which the hull is built are copies of like elements' compounds, so a missing competing phase is likelier than usual.", "r²SCAN puts Eu's filled 4f levels too high, which narrows the gap of a compound of divalent Eu or closes it, and its volume can be 5% too small. It also binds trivalent Eu too weakly, by about 0.6 eV for each Eu atom beyond its usual error, in our test against measurement.", "r²SCAN can choose the wrong magnetic order, or give one to a crystal that really has none."], "caution": "The crystal's structure or ground state is in some doubt; see the notes after the results.", "structure": {"cell": {"a": 6.374, "b": 10.275, "c": 10.261}, "sites": [["Eu", "2a", 0, 0, 0], ["Eu", "4k", 0.25, 0.25, 0.249], ["Cm", "2c", 0.5, 0, 0.5], ["V", "2b", 0, 0.5, 0], ["V", "2d", 0, 0, 0.5], ["V", "4k", 0.25, 0.25, 0.7514], ["O", "8l", 0.0796, 0.3402, 0.66], ["O", "8l", 0.0785, 0.1599, 0.842], ["O", "8l", 0.171, 0.4092, 0.0905], ["O", "8l", 0.1699, 0.091, 0.4088]], "relaxed_in": "r²SCAN", "starting_structure": "a guess, made by putting other elements into another crystal's structure, with its cell estimated from like compounds, by learned potentials and a fit to DFT's volumes"}, "values": {"band_gap_eV": 3.08, "gap_type": null, "least_direct_gap_eV": null, "band_gap_with_spin_orbit_eV": null}, "ground_state": {"method": "r²SCAN", "program": "dft", "energy_above_hull_meV_per_atom": 0, "band_gap_eV": 0.19, "band_gap_with_spin_orbit_eV": 0.0, "magnetic_order": "ferromagnetic"}, "notes_on_the_results": {"notes": ["The remaining notes are on the crystal's structure and ground state.", "Its Eu has a moment of about 6 μB, which marks it as trivalent, or nearly so. The real trivalent ion has no moment in its ground state, since its orbital moment, which is left out here, cancels its spin. r²SCAN also puts its one empty majority-spin 4f level at or just above the Fermi level, which closes any real gap or makes it far too narrow."]}, "run_times": {"this_property": ["HSE06 single point with band energies (24 atoms, 24 k-points, bands at 7 k-points, spin-polarised): 20 min on 16 vCPUs (Intel Xeon)."]}}